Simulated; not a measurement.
{"formula": "CuGa3P2Se2", "space_group": "P-4m2", "property": "Seebeck coefficient against doping and temperature", "of": {"carriers": "holes"}, "method": {"name": "Boltzmann equation at a constant relaxation time, on HSE06's bands with spin–orbit coupling, as our own script fitted them to its levels and r²SCAN's", "program": "The DFT code and BoltzTraP2 26.3.1", "known_error": "In our tests on 16 doped crystals with gaps under 1 eV in r²SCAN, it missed 66 measured coefficients by 20 μV/K in the median, and nine in ten by under 70. Our checks add no k-points between the lines that a note describes, so a value can occasionally be off by several times what they show, above all where many bands cross near an edge, as in a supercell."}, "notes": ["Each mass is that of one parabolic band with as many holes and the same conductivity or Seebeck coefficient.", "The values without an axis are for grains of all orientations side by side.", "While one sign of carrier conducts, the coefficient depends on how the relaxation time changes with energy, and not on its length. The second set of values has scattering in proportion to the density of states, which in doped crystals missed measurements by more, nearly always falling short, and sometimes had the wrong sign.", "Doping only moves the Fermi level in the static crystal's bands, which is crude at 10²¹ per cm³. Phonon drag and polarons are left out, and whether the crystal can be so doped or so heated isn't calculated.", "The remaining notes are on the crystal's structure and ground state.", "r²SCAN puts Cu's and Ag's filled d levels too high, so such a compound's gap is typically 0.6 to 1.1 eV too narrow, and can close."], "values": {"net_doping_per_cm3": [1e+18, 1e+19, 1e+20, 1e+21], "seebeck_coefficient_microvolt_per_K": {"300 K": [492, 305, 154, 58], "600 K": [635, 438, 253, 107], "900 K": [704, 507, 313, 142]}, "seebeck_coefficient_with_scattering_by_density_of_states_microvolt_per_K": {"300 K": [357, 177, 67, 19], "600 K": [507, 313, 143, 54], "900 K": [595, 399, 214, 92]}, "seebeck_coefficient_by_axis_microvolt_per_K": {"a": {"300 K": [493, 307, 160, 65], "600 K": [644, 448, 263, 115], "900 K": [714, 516, 322, 148]}, "c": {"300 K": [488, 297, 136, 9], "600 K": [596, 399, 210, 51], "900 K": [654, 456, 262, 96]}}, "conductivity_over_relaxation_time_1e18_per_ohm_m_s": {"300 K": [0.047, 0.46, 4.2, 30], "600 K": [0.038, 0.37, 3.6, 28], "900 K": [0.032, 0.32, 3.1, 26]}, "conductivity_over_relaxation_time_by_axis_1e18_per_ohm_m_s": {"a": {"300 K": [0.054, 0.52, 4.9, 38], "600 K": [0.045, 0.45, 4.4, 37], "900 K": [0.04, 0.4, 3.9, 35]}, "c": {"300 K": [0.033, 0.33, 2.9, 12], "600 K": [0.022, 0.22, 2.0, 9.9], "900 K": [0.015, 0.15, 1.4, 8.6]}}, "undoped_seebeck_coefficient_microvolt_per_K": {"900 K": -560}, "undoped_seebeck_coefficient_with_scattering_by_density_of_states_microvolt_per_K": {"900 K": -831}, "undoped_seebeck_coefficient_by_axis_microvolt_per_K": {"a": {"900 K": -513}, "c": {"900 K": -708}}, "undoped_conductivity_over_relaxation_time_1e18_per_ohm_m_s": {"900 K": 0.00048}, "undoped_conductivity_over_relaxation_time_by_axis_1e18_per_ohm_m_s": {"a": {"900 K": 0.00055}, "c": {"900 K": 0.00035}}, "undoped_carriers_of_each_sign_per_cm3": {"900 K": 3200000000000000.0}, "fermi_level_below_the_valence_band_top_eV": {"300 K": [-0.07, 0.0, 0.08, 0.23], "600 K": [-0.22, -0.1, 0.03, 0.21], "900 K": [-0.41, -0.23, -0.04, 0.18]}, "conductivity_mass_in_electron_masses": {"300 K": [0.6, 0.61, 0.67, 0.95], "600 K": [0.75, 0.75, 0.79, 1.0], "900 K": [0.89, 0.89, 0.92, 1.1]}, "seebeck_mass_in_electron_masses": {"300 K": [0.99, 1.1, 1.4, 2.0], "600 K": [1.5, 1.5, 1.6, 2.0], "900 K": [1.7, 1.7, 1.8, 1.9]}, "highest_power_factor_over_relaxation_time_1e10_W_per_m_K2_s": {"300 K": 12, "600 K": 33, "900 K": 53}, "doping_at_that_power_factor_per_cm3": {"300 K": 4e+20, "600 K": 6e+20, "900 K": 9e+20}, "seebeck_coefficient_at_that_power_factor_microvolt_per_K": {"300 K": 92, "600 K": 134, "900 K": 153}, "with_a_coefficient_of_at_least_100_microvolt_per_K": {"highest_power_factor_over_relaxation_time_1e10_W_per_m_K2_s": {"300 K": 12}, "doping_at_that_power_factor_per_cm3": {"300 K": 3e+20}, "seebeck_coefficient_at_that_power_factor_microvolt_per_K": {"300 K": 102}}, "gap_of_these_bands_eV": 1.53}, "structure": {"cell": {"a": 3.884, "c": 11.143}, "sites": [["Cu", "1a", 0, 0, 0], ["Ga", "1d", 0, 0, 0.5], ["Ga", "2f", 0.5, 0.5, 0.2578], ["P", "2g", 0, 0.5, 0.3783], ["Se", "2g", 0, 0.5, 0.8745]], "relaxed_in": "r²SCAN", "starting_structure": "a calculated one, made by putting other elements into a structure from the Materials Project or the Crystallography Open Database and relaxing it with the learned potential PET-OMat"}, "ground_state": {"method": "r²SCAN", "program": "dft", "energy_above_hull_meV_per_atom": 8, "magnetic_order": "none"}, "notes_on_the_results": {"notes": ["The bands are r²SCAN's, corrected by a fit to HSE06's own levels at 53 k-points. Near the edges the fit misses a point that is left out of it by about 6 meV, on average.", "The bands have a gap of 1.53 eV, against a gap of 0.83 eV in r²SCAN with spin–orbit coupling.", "Within 0.3 eV of their top, the valence bands have maxima at Γ (one valley) and at Γ (one valley, 0.07 eV lower).", "The sums count the calculated bands' states within 1.2 eV of the band edges, with BoltzTraP2's limit on the Fermi function's argument (fd._FD_XMAX) set to 60. For the second set, our script finds the mean squared velocity at each energy in bins of 0.005 meV, on up to eight randomly shifted k-meshes.", "BoltzTraP2 interpolated the bands from 895 k-points that symmetry leaves distinct, and misses further points near the edges by about 1 meV. The crystal's lattice planes lie up to 11.1 Å apart, so each k-point near a band edge was put on a line of 16 across the zone, at right angles to those planes. As a check, the sums were repeated with lines of half as many, and with a Fourier series that is smoother from one line to the next, each time with other random shifts. That changes the given tables of Seebeck coefficients and conductivities by 1% or less, with a coefficient's size taken as at least 86 μV/K and at most 500.", "The undoped values hang on the gap, and the coefficient above all on the assumption that electrons and holes have the same relaxation time. At 900 K they hold only for a perfect crystal, since a real one's defects can outnumber so few carriers. At 300 and 600 K so few carriers cross the gap that they aren't given.", "The highest power factor is sought among the dopings of 10¹⁷ to 10²¹ per cm³ that give the coefficient the carriers' own sign, and leave the Fermi level within 0.5 eV of the gap. At 300 K its coefficient is under 100 μV/K in size, so the carriers' own conduction of heat would leave a poor thermoelectric."]}, "run_times": {"this_property": ["r²SCAN+SOC single point with band energies, 10 runs (8 atoms, 128 k-points): from 16 s (bands at 20 k-points) to 81 s (bands at 128 k-points) on 16 vCPUs, summing to 7.7 min.", "r²SCAN+SOC single point with band energies, 3 runs (8 atoms, 128 k-points): from 33 s (bands at 6 k-points) to 39 s (bands at 5 k-points) on 4 vCPUs (AMD EPYC), summing to 1.9 min.", "Gaussian-process model of a hybrid's correction to the bands, 3 runs: 1 to 2 s each on 4 vCPUs (AMD EPYC), summing to 5 s.", "HSE06+SOC single point with band energies, 2 runs (8 atoms, 18 k-points, light settings): 2.9 min (bands at 20 k-points) and 3.1 min (bands at 27 k-points) on 16 vCPUs (AMD EPYC).", "BoltzTraP2, band interpolation and Boltzmann transport, 3 runs (8 atoms, 12 bands): from 36 s to 47 s (both of those: 895 irreducible k-points) on 4 vCPUs (AMD EPYC), summing to 2.1 min.", "BoltzTraP2, band interpolation and search for valleys (8 atoms, 12 bands, 262 irreducible k-points): 16 s on 4 vCPUs (AMD EPYC).", "Together these used 3.9 vCPU-hours."]}}